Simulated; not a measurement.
{"formula": "Na4BaCu3F12", "space_group": "Im-3", "property": "effective masses", "method": {"name": "r²SCAN without spin–orbit coupling or phonons, as the bare bands' conductivity masses, averaged over each edge's carriers at 300 K", "program": "The DFT code and BoltzTraP2 26.3.1"}, "notes": ["The distance to the next band is the least at one k-point, among the states within 0.1 eV of the edge.", "A density-of-states mass is that of one band with both spins which would hold as many carriers.", "The moments are held in their order, which a real crystal may have lost at 300 K. Another order, even of nearly the same energy, can halve or double a heavy mass.", "Values are capped at 50 mₑ. A heavier mass is only rough, and the interpolation's noise can make it far too light.", "The remaining notes are on the crystal's structure and ground state.", "r²SCAN can choose the wrong magnetic order, or give one to a crystal that really has none."], "caution": "Some of these results are doubtful; see the notes after them.", "values": {"electron_mass_mₑ": "over 50", "electron_density_of_states_mass_mₑ": 40, "effective_density_of_conduction_states_at_300_K_per_cm3": 6.4e+21, "conduction_bottom_at": "N", "distance_to_the_next_conduction_band_of_its_spin_eV": 0.0, "distance_to_the_conduction_bottom_of_the_other_spin_eV": 2.69, "hole_mass_mₑ": "over 50", "hole_density_of_states_mass_mₑ": 47, "effective_density_of_valence_states_at_300_K_per_cm3": 8.2e+21, "valence_top_at": "N", "distance_to_the_next_valence_band_of_its_spin_eV": 0.0, "distance_to_the_valence_top_of_the_other_spin_eV": 0.03}, "structure": {"cell": {"a": 8.019}, "sites": [["Na", "8c", 0.25, 0.25, 0.25], ["Ba", "2a", 0, 0, 0], ["Cu", "6b", 0, 0.5, 0.5], ["F", "24g", 0, 0.1576, 0.3237]], "relaxed_in": "r²SCAN", "starting_structure": "a calculated one from the Alexandria database"}, "ground_state": {"method": "r²SCAN", "program": "dft", "energy_above_hull_meV_per_atom": 25, "magnetic_order": "ferromagnetic", "kind_of_order_is_decided_in_this_method": false}, "notes_on_the_results": {"notes": ["Electrons, whose edge lies at N: 100 mₑ in all directions. Their density-of-states mass, that of one band with both spins which would hold as many carriers as all their valleys do, is 40.0 mₑ. At the edge's own wavevector, the next band of its spin lies 0.03 eV higher. Among the states within 0.1 eV of the edge, that vertical distance falls to zero. The other spin's edge lies about 2.69 eV higher.", "Holes, whose edge lies at N: 150 mₑ in all directions. Their density-of-states mass, that of one band with both spins which would hold as many carriers as all their valleys do, is 47.4 mₑ. At the edge's own wavevector, the next band of its spin lies 0.01 eV lower. Among the states within 0.1 eV of the edge, that vertical distance falls to zero. The other spin's edge lies about 0.03 eV lower.", "The gap of these bands, 2.58 eV, is well under HSE06's, 5.49, but HSE06 can overstate the gaps of such compounds, so either may be the nearer.", "The interpolation failed our checks on a uniform k-mesh of 216 points, so these masses are from one of 500, with any finer points near the band edges.", "The remaining notes are on the crystal's structure and ground state.", "Another structure of this formula, one from the Materials Project in space group Ia-3, lies 23 meV per atom below the crystal.", "The magnetic order is undecided, since the lowest states are too close to rank with confidence.", "Without a U, the gap in r²SCAN of a compound with moments on an open d shell can be several times too narrow."], "on_the_method": {"known_error": "We have no test on magnets or on bands as narrow as its electrons' and holes', whose masses depend strongly on the functional, and whose real carriers often hop as small polarons."}}, "run_times": {"this_property": ["r²SCAN single point with band energies, 10 runs (20 atoms, 6×6×6 k-mesh, spin-polarised): from 10 s (bands at 2 k-points) to 1.7 min (bands at 320 k-points) on 16 vCPUs (Intel Xeon), summing to 6.6 min.", "BoltzTraP2, band interpolation and Boltzmann transport, 2 runs (20 atoms, 15 bands): 6 s (31 irreducible k-points) and 6 s (71 irreducible k-points) on 4 vCPUs (AMD EPYC).", "Together these used 1.8 vCPU-hours."]}}